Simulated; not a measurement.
{"material": "amorphous Bi₆₉Al₂₁Si₁₀ oxide", "nominal_atomic_percent": {"Al": 8.24, "Bi": 27.06, "O": 60.78, "Si": 3.92}, "how_its_cells_were_made": "The learned potential PET-MAD-S 1.6 cooled 6 melts of about 99 atoms (starting temperature 3600 to 4100 K) at 79 to 89 K/ps, with its pressure corrected to DFT's, to 45% of their starting temperature, and then to 300 K in a few ps. VASP, in r²SCAN+rVV10 without spin, then relaxed each glass's atoms and volume at 0 K. Springs kept the hot anions from pairing. So fast a quench leaves more disorder than a real glass has, and the composition may really crystallise or unmix.", "cells": 6, "density": {"method": "The volume that VASP's r²SCAN+rVV10 gave after the learned potential's quench.", "known_error": "It was 4% from the measured density (root mean square) in 45 oxide glasses and dense films.", "g_per_cm3": 7.31}, "thermal_conductivity": {"method": "Calculated by the harmonic theory of Allen and Feldman, in r²SCAN+rVV10 without spin, by our plane-wave PAW DFT code. That relaxed each cell's atoms again at its volume, to 0.003 eV/Å, and found its force constants by perturbation theory, at 500 eV and Γ. They were interpolated to 4×4×4 wavevectors, with the long-ranged forces of the Born charges. A mode's diffusivity sums its couplings to the others by the heat flux, and we gave that sum's delta function a Gaussian's standard deviation of 0.9 to 1 meV, which is four spacings of the lower half of the modes. The modes have Bose–Einstein statistics, and the structure is frozen at every temperature. Anharmonicity, the long free paths of sound waves, any electrons' heat and a film's interfaces are left out.", "known_error": "It usually reads low, and it failed its check on films. For about 55 bulk oxide glasses at room temperature, it gave a median 0.8 of the measured value, and 0.65 to 1.1 for eight in ten. About a quarter of those were measured as diffusivities, which we multiplied by our own heat capacities. For 19 oxide and nitride films the median was 0.8 too, but that range was 0.5 to 1.6, and it predicted the changes between one laboratory's films no better than assuming none. In–Zn and In–Ga–Zn oxides read 0.45 to 0.75, and no oxide of Hf or Zr could be checked. Other temperatures are nearly unchecked, and the cold values can be much lower still, as Si₃N₄'s was at 100 K.", "numerical_tests": "In tests on three to fourteen oxide cells each, other k-points, a higher cutoff or HSE06 moved the value at 300 K by under 2%. Twice the atoms moved Al₂O₃'s by 2%, and SiO₂'s by −1 ± 8%. VASP's force constants, with our own sum, agreed within 3% in two cells.", "cautions": ["Some of these results are doubtful; see the notes after them."], "at_300_k_w_per_m_k": 0.503, "its_standard_error_over_the_cells": 0.01, "by_cell_at_300_k_w_per_m_k": {"1": 0.474, "2": 0.477, "3": 0.536, "4": 0.532, "5": 0.506, "6": 0.495}, "thermal_diffusivity_at_300_k_mm2_per_s": 0.248, "by_temperature_w_per_m_k": {"100 K": 0.276, "150 K": 0.366, "200 K": 0.429, "250 K": 0.473, "300 K": 0.503, "400 K": 0.54, "500 K": 0.561, "600 K": 0.573}, "notes_on_the_results": {"cautions": ["In cell 5, some interpolated modes away from Γ are imaginary, and are left out."]}}, "minimum_thermal_conductivity": {"method": "Cahill and Pohl's formula, for comparison, with the speeds of sound from Voigt's averages of VASP's r²SCAN+rVV10 elastic constants. For those a learned potential proposed how the ions follow a strain.", "known_error": "For about 75 oxides and nitrides, the value at 300 K was a median 1.0 times the measured one, and 0.7 to 1.6 for eight in ten. Such cells' Young's moduli average about a fifth under the measured ones, so the speeds are probably a tenth low.", "longitudinal_and_transverse_speeds_km_per_s": [3.24, 1.76], "at_300_k_w_per_m_k": 0.57, "at_high_temperature_w_per_m_k": 0.6}, "thermodynamics": {"method": "Our harmonic sums over the same r²SCAN+rVV10 modes of our DFT code, at constant volume.", "known_error": "They weren't checked against measurements. They leave out anharmonicity, expansion, the glass transition and the configurational entropy.", "heat_capacity_j_per_g_k": {"100 K": 0.141, "150 K": 0.191, "200 K": 0.228, "250 K": 0.257, "300 K": 0.278, "400 K": 0.305, "500 K": 0.321, "600 K": 0.331}, "vibrational_entropy_at_300_k_j_per_k_and_mole_of_atoms": 24.7, "zero_point_energy_mev_per_atom": 63.3}, "vibrations": {"method": "Our sums over the same harmonic r²SCAN+rVV10 modes and Allen–Feldman diffusivities of our DFT code, with the cells pooled. A participation ratio is 1 where all atoms share a mode's energy equally.", "known_error": "They weren't checked against measurements. In four cells of various glasses, VASP's wavenumbers agreed within about 5 cm⁻¹ (root mean square). So small a cell describes the lowest band poorly, and overstates a localised mode's participation ratio.", "columns": ["per cent of the modes", "their mean diffusivity in mm²/s", "per cent of the conductivity at 300 K", "their mean participation ratio at Γ", "per cent of the infrared intensity at Γ, by the Born charges of every cell"], "by_wavenumber_per_cm": {"0 to 100": [19.6, 0.3, 30.4, 0.21, 2.3], "100 to 200": [18.1, 0.219, 19.8, 0.32, 11.2], "200 to 300": [13.6, 0.285, 18.0, 0.31, 13.9], "300 to 400": [12.3, 0.246, 12.5, 0.29, 13.5], "400 to 500": [12.1, 0.25, 10.9, 0.28, 16.9], "500 to 600": [8.2, 0.228, 5.7, 0.23, 10.6], "600 to 700": [5.3, 0.119, 1.6, 0.12, 6.8], "700 to 800": [3.6, 0.083, 0.6, 0.07, 7.7], "800 to 900": [4.2, 0.069, 0.4, 0.06, 9.1], "900 to 1000": [2.5, 0.077, 0.2, 0.05, 6.6], "1000 to 1100": [0.6, 0.036, 0.0, 0.03, 1.4]}}, "dielectric_response": {"method": "Perturbation theory in r²SCAN+rVV10 by our DFT code, on a shifted 2×2×2 mesh, with the ions' part from the harmonic modes at Γ. One soft mode can dominate that part in a cell, so these are medians over every cell.", "known_error": "These weren't themselves checked against measurements. In 356 oxide cells both constants were a median 2% above those of a method in VASP, whose static constant erred by about 25% against measured oxides. That one was 1.6 to 1.8 times too high for five of nine films with much La or Zr, and only 0.4 to 0.6 of the four highest measured constants, those of Nb₂O₅, SrTa₂O₆, LaLuO₃ and a bismuth borate.", "electronic_dielectric_constant": 4.53, "static_dielectric_constant": 21.3, "mean_born_charges_e": {"Al": 2.9, "Bi": 3.89, "O": -2.35, "Si": 3.42}}, "run_times": ["r²SCAN+rVV10 relaxation, perturbation theory with a field and Allen–Feldman sums in our DFT code, 6 runs (97 to 102 atoms): 669 to 824 s each on 16 vCPUs (AMD EPYC)."]}